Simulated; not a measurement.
{"formula": "TaNiGe", "space_group": "Pnma", "property": "plasma frequency and Fermi velocity", "method": {"name": "r²SCAN", "program": "The DFT code and BoltzTraP2 26.3.1", "known_error": "In our tests on 28 metals, its plasma frequencies missed the measured ones by 13% in the median and were mostly too high, most of all in the magnets Fe and FeSn, at 1.7 and 2.6 times the measured."}, "notes": ["BoltzTraP2 interpolated the bands from 540 irreducible k-points. The sums over the Fermi surface are at 300 K, without spin–orbit coupling. The plasma frequency is Drude's, unscreened. All electrons are taken to have one mean free path λ, which isn't calculated. Correlations that make electrons heavier are left out."], "values": {"plasma_frequency_eV": 2.89, "rms_fermi_velocity_1e5_m_per_s": 3.22, "resistivity_times_mean_free_path_1e-16_ohm_m2": 19.6, "lowest_plasma_frequency_eV": 2.6, "highest_plasma_frequency_eV": 3.38, "resistivity_times_mean_free_path_along_best_axis_1e-16_ohm_m2": 14.3, "resistivity_times_mean_free_path_along_worst_axis_1e-16_ohm_m2": 24.1}, "structure": {"cell": {"a": 6.26, "b": 3.746, "c": 7.15}, "sites": [["Ta", "4c", 0.0146, 0.25, 0.1763], ["Ni", "4c", 0.1636, 0.25, 0.5738], ["Ge", "4c", 0.2857, 0.25, 0.8866]], "relaxed_in": "r²SCAN", "starting_structure": "a calculated one from the Materials Project"}, "ground_state": {"method": "r²SCAN", "program": "dft", "energy_above_hull_meV_per_atom": 0, "magnetic_order": "none"}, "notes_on_the_results": {"notes": ["The plasma frequency is 3.38 eV along a, 2.63 along c and 2.60 along b, with a root mean square of 2.89.", "The resistivity times λ is 14.3 × 10⁻¹⁶ Ω m² along a, 24.0 along c and 24.1 along b, with a harmonic mean of 19.6."]}, "run_times": {"this_property": ["r²SCAN single point with band energies, 5 runs (12 atoms, 280 k-points): from 10 s (bands at 90 k-points) to 18 s (bands at 540 k-points) on 16 vCPUs (AMD EPYC), summing to 72 s.", "BoltzTraP2, band interpolation and Boltzmann transport, 3 runs (12 atoms, 6 bands): from 3 s (90 irreducible k-points) to 4 s (540 irreducible k-points) on 4 vCPUs (AMD EPYC), summing to 10 s.", "Together these used 20 vCPU-minutes."]}}